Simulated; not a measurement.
{"material": "amorphous Al₆₂Si₃₈ oxynitride with 12% N", "family": "silicate glasses and oxynitrides", "design": {"base": "Si", "second": "Al", "second_percent": 62, "third": null, "third_percent": 0, "fourth": null, "fourth_percent": 0, "nitrogen": 12}, "nominal_atomic_percent": {"Al": 23.9, "N": 7.37, "O": 54.08, "Si": 14.65}, "method": "One cell of this glass, which learned potentials quenched from the melt and DFT then relaxed. One cell's values scatter about the glass's. Springs kept the hot anions from pairing. So fast a quench leaves more disorder than a real glass has, and the composition may really crystallise or unmix. VASP then calculated the cells in r²SCAN+rVV10 at one k-point, without spin. A cell counts as relaxed if no force is over 0.15 eV/Å. A learned potential proposes how the ions follow a strain or a field, and directions in which it slides are pinned. That can leave one cell's modulus a fifth too high. The moduli are Voigt's averages, an upper bound. Neighbours are counted within 1.32 times the cation's usual distance to its three nearest anions, and their means are over the cations. The mean bond length averages each kind of bond's median. The formation energy is from the elements' crystals and molecules, whose runs had their own cutoff and k-meshes, with no correction. The electrons' responses are plain r²SCAN's. The spectrum is of independent electrons on a finer mesh, with the empty bands raised by HSE06's shift. Tauc's line is fitted where α is 30,000 to 200,000 per cm, and no gap is given where it ends well below the cells' lowest transitions. The index is at 633 nm, from ε∞ in a finite field, with that spectrum's dispersion.", "check_against_measurements": {"summary": "Against measurements on dense films and bulk glasses of oxides and oxynitrides, this method's mean error, and its root-mean-square error in a change, were: density 1% low and 5% (45 cases); Young's modulus 18% low and 21% (29 cases); index 1% high and 3% (34 cases); dielectric constant κ 3% low and 37% (76 cases); Tauc gap 13% low and 23% (31 cases, and 1 with no value). Over amorphous materials of all sorts, they were 1% high and 2% for 50 bond lengths, and 1% high and 13% for 53 coordination numbers. No formation energy or thermal conductivity was compared.", "properties": {"density": {"bar": "met", "least_change_taken_as_resolved": "12%"}, "Young's modulus": {"bar": "missed, with an error in a change of 21% (23% among films), against a bar of 11% and 64% for predicting no change", "least_change_taken_as_resolved": "26%"}, "refractive index": {"bar": "missed, with an error in a change of 4.1% among films, against a bar of 3.5% and 19% for predicting no change", "least_change_taken_as_resolved": "7%"}, "dielectric constant κ": {"bar": "missed, with an error in a change of 37% (45% among films), against a bar of 15% and 90% for predicting no change", "least_change_taken_as_resolved": "45%"}, "Tauc gap": {"bar": "missed, with an error in a change of 23%, against a bar of 9% and 39% for predicting no change", "least_change_taken_as_resolved": "26%"}, "mean bond length": {"bar": "missed, with an error in a change of 2.7% among films, against a bar of 2% and 22% for predicting no change", "least_change_taken_as_resolved": "4%"}, "mean coordination number": {"bar": "missed, with an error in a change of 13% (15% among films), against a bar of 10% and 69% for predicting no change", "least_change_taken_as_resolved": "17%"}}}, "atoms_in_the_cell": {"Al": 23, "N": 7, "O": 52, "Si": 14}, "density_g_per_cm3": 2.99, "youngs_modulus_gpa": 131.43, "mean_coordination": 4.405, "mean_bond_length_angstrom": 1.758, "formation_energy_ev_per_atom": -2.83, "bulk_modulus_gpa": 100.337, "shear_modulus_gpa": 51.272, "failures": [], "structure_from_the_learned_potential": {"cubic_cell_side_angstrom": 10.267, "positions_angstrom": {"Al": [[5.546, 0.031, 10.234], [4.185, 5.358, 7.282], [8.969, 5.992, 8.135], [6.687, 2.737, 0.807], [3.411, 9.884, 2.115], [4.435, 0.288, 7.063], [0.938, 7.299, 9.612], [2.845, 1.973, 4.93], [7.958, 0.933, 8.586], [2.804, 7.03, 1.509], [1.95, 4.42, 1.996], [8.182, 8.453, 9.748], [6.357, 9.042, 4.866], [1.861, 9.452, 6.038], [0.689, 1.871, 10.095], [1.292, 4.256, 8.81], [2.089, 6.495, 4.633], [4.024, 7.773, 5.804], [6.93, 1.694, 5.801], [9.281, 6.602, 4.963], [3.442, 4.058, 10.129], [6.062, 8.307, 1.749], [5.335, 2.528, 8.627]], "N": [[9.769, 7.855, 3.629], [9.083, 7.131, 6.719], [1.649, 3.413, 0.17], [6.518, 1.469, 9.583], [9.034, 9.098, 1.078], [4.262, 9.709, 8.778], [8.259, 4.413, 7.518]], "O": [[0.373, 5.764, 8.879], [0.217, 9.577, 6.531], [4.458, 2.722, 4.768], [3.684, 1.878, 8.499], [8.101, 9.464, 8.151], [2.724, 8.383, 7.199], [4.105, 8.252, 1.823], [5.462, 4.031, 7.635], [9.276, 1.157, 9.777], [6.966, 3.359, 5.452], [6.445, 0.681, 4.413], [6.043, 5.702, 6.109], [5.774, 1.401, 7.06], [5.721, 2.544, 2.527], [5.05, 3.418, 10.222], [5.361, 4.99, 3.582], [2.656, 7.682, 9.712], [2.931, 0.622, 6.152], [9.984, 8.297, 8.876], [4.006, 0.576, 3.471], [7.828, 1.522, 1.63], [2.311, 6.11, 2.977], [0.215, 1.289, 1.544], [6.495, 8.804, 0.033], [3.036, 5.464, 0.794], [6.432, 6.612, 1.513], [5.431, 7.467, 4.505], [2.488, 8.249, 4.826], [9.712, 3.282, 5.441], [5.074, 9.218, 6.08], [7.544, 4.269, 0.675], [2.992, 4.649, 8.41], [1.424, 1.328, 4.126], [7.786, 5.995, 4.276], [8.051, 9.241, 5.419], [2.057, 3.505, 5.393], [0.637, 3.926, 3.073], [3.33, 3.489, 2.552], [9.03, 6.329, 1.529], [1.71, 9.686, 2.377], [9.463, 0.209, 3.465], [3.753, 0.63, 0.645], [4.622, 6.97, 7.962], [5.745, 10.221, 1.852], [0.56, 5.625, 5.063], [0.966, 7.413, 1.13], [7.965, 6.616, 9.538], [8.386, 1.724, 7.025], [0.273, 3.038, 8.035], [3.398, 6.061, 5.814], [1.569, 0.534, 9.374], [7.182, 8.765, 3.218]], "Si": [[3.649, 8.126, 8.522], [7.651, 5.85, 0.803], [5.533, 0.996, 3.087], [0.735, 0.554, 2.955], [4.654, 3.563, 3.411], [3.138, 0.644, 9.398], [9.293, 3.147, 6.994], [9.788, 7.717, 1.913], [8.685, 9.117, 3.901], [6.79, 4.368, 6.683], [9.391, 8.673, 7.294], [8.99, 0.575, 1.11], [6.217, 6.009, 4.483], [0.706, 3.961, 4.669]]}}, "structure_relaxed_by_dft": {"cubic_cell_side_angstrom": 10.259, "positions_angstrom": {"Al": [[5.544, 0.029, 10.242], [4.196, 5.351, 7.269], [8.972, 5.995, 8.127], [6.679, 2.732, 0.815], [3.409, 9.875, 2.124], [4.428, 0.312, 7.071], [0.939, 7.304, 9.596], [2.853, 1.961, 4.918], [7.946, 0.931, 8.578], [2.791, 7.026, 1.505], [1.94, 4.418, 1.978], [8.174, 8.444, 9.737], [6.346, 9.041, 4.88], [1.857, 9.45, 6.032], [0.678, 1.878, 10.066], [1.305, 4.257, 8.808], [2.087, 6.486, 4.628], [4.011, 7.774, 5.807], [6.942, 1.69, 5.798], [9.273, 6.588, 4.946], [3.447, 4.06, 10.128], [6.048, 8.292, 1.764], [5.336, 2.526, 8.622]], "N": [[9.761, 7.855, 3.627], [9.069, 7.121, 6.697], [1.656, 3.412, 0.172], [6.513, 1.464, 9.589], [9.032, 9.096, 1.075], [4.269, 9.698, 8.781], [8.266, 4.409, 7.512]], "O": [[0.384, 5.764, 8.865], [0.215, 9.577, 6.525], [4.465, 2.717, 4.758], [3.694, 1.854, 8.474], [8.08, 9.457, 8.14], [2.722, 8.383, 7.198], [4.098, 8.239, 1.828], [5.473, 4.027, 7.637], [9.258, 1.161, 9.771], [6.973, 3.355, 5.443], [6.439, 0.681, 4.416], [6.029, 5.688, 6.098], [5.789, 1.401, 7.061], [5.715, 2.55, 2.522], [5.046, 3.406, 10.216], [5.343, 4.996, 3.575], [2.658, 7.68, 9.71], [2.928, 0.625, 6.149], [9.957, 8.277, 8.857], [3.992, 0.588, 3.483], [7.816, 1.523, 1.648], [2.297, 6.1, 2.97], [0.22, 1.294, 1.537], [6.494, 8.798, 0.048], [3.037, 5.468, 0.787], [6.425, 6.601, 1.514], [5.423, 7.468, 4.512], [2.48, 8.242, 4.824], [9.727, 3.263, 5.445], [5.06, 9.222, 6.086], [7.544, 4.258, 0.67], [3.005, 4.637, 8.399], [1.421, 1.326, 4.124], [7.779, 5.977, 4.266], [8.045, 9.244, 5.428], [2.073, 3.504, 5.361], [0.628, 3.911, 3.051], [3.323, 3.487, 2.535], [9.028, 6.326, 1.519], [1.707, 9.675, 2.371], [9.449, 0.212, 3.451], [3.747, 0.628, 0.655], [4.627, 6.964, 7.953], [5.718, 10.207, 1.866], [0.557, 5.614, 5.045], [0.964, 7.406, 1.124], [7.953, 6.606, 9.527], [8.386, 1.721, 7.025], [0.278, 3.027, 8.052], [3.391, 6.061, 5.812], [1.564, 0.528, 9.366], [7.166, 8.755, 3.227]], "Si": [[3.654, 8.121, 8.519], [7.646, 5.841, 0.797], [5.526, 1.007, 3.096], [0.732, 0.557, 2.947], [4.643, 3.566, 3.402], [3.135, 0.637, 9.397], [9.297, 3.14, 6.995], [9.781, 7.72, 1.912], [8.673, 9.112, 3.902], [6.796, 4.361, 6.677], [9.362, 8.669, 7.263], [8.982, 0.578, 1.119], [6.21, 6.009, 4.474], [0.709, 3.95, 4.648]]}}, "run_times": ["melt and quench on the learned potential PET-MAD-S 1.6 (with VASP's single points, to correct its pressure), 6 runs (96 to 101 atoms): 6,275 to 7,413 s each on 4 vCPUs (AMD EPYC).", "r²SCAN+rVV10 relaxation in VASP, 6 runs (96 to 101 atoms): 145 to 464 s each on 16 vCPUs (AMD EPYC, Intel Xeon).", "r²SCAN response to a field in VASP, 4 runs (96 to 101 atoms): 623 to 1,029 s each on 16 vCPUs (AMD EPYC).", "r²SCAN+rVV10 force constants in VASP, 4 runs (96 to 101 atoms): 347 to 610 s each on 16 vCPUs (AMD EPYC, Intel Xeon).", "r²SCAN+rVV10 elastic constants in VASP, 6 runs (96 to 101 atoms): 498 to 995 s each on 16 vCPUs (AMD EPYC, Intel Xeon).", "HSE06 levels in VASP, 4 runs (96 to 101 atoms): 78 to 165 s each on 16 vCPUs (AMD EPYC, Intel Xeon).", "r²SCAN optical spectrum in VASP, 4 runs (96 to 101 atoms): 408 to 548 s each on 16 vCPUs (AMD EPYC)."]}